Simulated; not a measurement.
{"series": "A molecule breaks one of a surface atom's bonds (the etchant: H₂O; the proton's relay: H₂O; the surface: Ge(110), with one H on each top Ge atom; the site: 1; the atom's end groups at first: (OH); the kind of bond: one to the solid; the earlier steps' gas: H₂O)", "what_changes": "the number of earlier steps on that atom, and where an atom has unlike bonds the one that breaks", "about": "These values are gathered from the members' own records, and the series may have further members that aren't given here. A pair of members is compared in the methods that have both. The methods disagree on it if two put it in opposite orders, each by more than any stated margin, and it's otherwise too close to tell if one is within that margin. Signs are counted likewise. A percentage is null where the mean size is within the margin. Agreement between methods doesn't show that they're right.", "quantities": [{"quantity": "the barrier from the lowest earlier minimum on the surface to the saddle, in eV", "methods_and_checks": ["Plane-wave PAW DFT on slabs in VASP 6.6.1, with no zero-point terms. A learned potential proposed the structures, r²SCAN+rVV10 converged them, and any other method is a single point on those. Where 17 saddles from the same search were set against experiments, mostly for small molecules on silicon and metals, r²SCAN+rVV10's energy from the gas was off by 0.38 eV on average (70% of their mean size), and too low in 16. Against seven measured activation energies of eliminations from silanes, halodisilanes and germanes in the gas, r²SCAN+rVV10 with zero-point terms was off by 0.18 eV on average (8%), and missed our mark on the changes between like reactions (0.28 eV off, or about 100% of their mean size). On those molecules ωB97M-V (7%) and CCSD(T) (5%) met our marks. The highest step of one atom's removal didn't predict the measured activation energies of eight whole etches of Si and SiO₂, and missed our mark. Three of those, all by halogens or their atoms, had a stage for which no path to a stable product was found, and the other five were off by 0.8 eV on average (about 80%). These checks, and any counts of repeated searches, are from calculations in our DFT code, another code. The quickest 26 of 28 steps that were searched afresh in both codes had the same sort of outcome, though in one a search found only a part of the path. Their r²SCAN+rVV10 barriers and other energies differed by a mean 0.018 eV (under 2%), and by at most 0.05 eV but for two reaction energies (0.13 and 0.28 eV), whose searches probably found different products. The other 2 weren't compared. RPBE has no dispersion term, so can put a state that dispersion binds, as it does a large adsorbed molecule, far too high. The methods' agreement is therefore also counted without it. A value “on a cluster” is a hybrid's on the slab, corrected to the named method on a cluster that is cut from it, and so isn't independent of that hybrid's."]}, {"quantity": "the largest rise on the whole way from the reactants to the products, any desorption included, in eV", "methods_and_checks": ["Plane-wave PAW DFT on slabs in VASP 6.6.1, with no zero-point terms. A learned potential proposed the structures, r²SCAN+rVV10 converged them, and any other method is a single point on those. Where 17 saddles from the same search were set against experiments, mostly for small molecules on silicon and metals, r²SCAN+rVV10's energy from the gas was off by 0.38 eV on average (70% of their mean size), and too low in 16. Against seven measured activation energies of eliminations from silanes, halodisilanes and germanes in the gas, r²SCAN+rVV10 with zero-point terms was off by 0.18 eV on average (8%), and missed our mark on the changes between like reactions (0.28 eV off, or about 100% of their mean size). On those molecules ωB97M-V (7%) and CCSD(T) (5%) met our marks. The highest step of one atom's removal didn't predict the measured activation energies of eight whole etches of Si and SiO₂, and missed our mark. Three of those, all by halogens or their atoms, had a stage for which no path to a stable product was found, and the other five were off by 0.8 eV on average (about 80%). These checks, and any counts of repeated searches, are from calculations in our DFT code, another code. The quickest 26 of 28 steps that were searched afresh in both codes had the same sort of outcome, though in one a search found only a part of the path. Their r²SCAN+rVV10 barriers and other energies differed by a mean 0.018 eV (under 2%), and by at most 0.05 eV but for two reaction energies (0.13 and 0.28 eV), whose searches probably found different products. The other 2 weren't compared. RPBE has no dispersion term, so can put a state that dispersion binds, as it does a large adsorbed molecule, far too high. The methods' agreement is therefore also counted without it. A value “on a cluster” is a hybrid's on the slab, corrected to the named method on a cluster that is cut from it, and so isn't independent of that hybrid's."]}, {"quantity": "the saddle's energy from the gas, in eV", "methods_and_checks": ["Plane-wave PAW DFT on slabs in VASP 6.6.1, with no zero-point terms. A learned potential proposed the structures, r²SCAN+rVV10 converged them, and any other method is a single point on those. Where 17 saddles from the same search were set against experiments, mostly for small molecules on silicon and metals, r²SCAN+rVV10's energy from the gas was off by 0.38 eV on average (70% of their mean size), and too low in 16. Against seven measured activation energies of eliminations from silanes, halodisilanes and germanes in the gas, r²SCAN+rVV10 with zero-point terms was off by 0.18 eV on average (8%), and missed our mark on the changes between like reactions (0.28 eV off, or about 100% of their mean size). On those molecules ωB97M-V (7%) and CCSD(T) (5%) met our marks. The highest step of one atom's removal didn't predict the measured activation energies of eight whole etches of Si and SiO₂, and missed our mark. Three of those, all by halogens or their atoms, had a stage for which no path to a stable product was found, and the other five were off by 0.8 eV on average (about 80%). These checks, and any counts of repeated searches, are from calculations in our DFT code, another code. The quickest 26 of 28 steps that were searched afresh in both codes had the same sort of outcome, though in one a search found only a part of the path. Their r²SCAN+rVV10 barriers and other energies differed by a mean 0.018 eV (under 2%), and by at most 0.05 eV but for two reaction energies (0.13 and 0.28 eV), whose searches probably found different products. The other 2 weren't compared. RPBE has no dispersion term, so can put a state that dispersion binds, as it does a large adsorbed molecule, far too high. The methods' agreement is therefore also counted without it. A value “on a cluster” is a hybrid's on the slab, corrected to the named method on a cluster that is cut from it, and so isn't independent of that hybrid's."]}, {"quantity": "the adsorption energy, in eV", "methods_and_checks": ["Plane-wave PAW DFT on slabs in VASP 6.6.1, with no zero-point terms. A learned potential proposed the structures, r²SCAN+rVV10 converged them, and any other method is a single point on those. Where 17 saddles from the same search were set against experiments, mostly for small molecules on silicon and metals, r²SCAN+rVV10's energy from the gas was off by 0.38 eV on average (70% of their mean size), and too low in 16. Against seven measured activation energies of eliminations from silanes, halodisilanes and germanes in the gas, r²SCAN+rVV10 with zero-point terms was off by 0.18 eV on average (8%), and missed our mark on the changes between like reactions (0.28 eV off, or about 100% of their mean size). On those molecules ωB97M-V (7%) and CCSD(T) (5%) met our marks. The highest step of one atom's removal didn't predict the measured activation energies of eight whole etches of Si and SiO₂, and missed our mark. Three of those, all by halogens or their atoms, had a stage for which no path to a stable product was found, and the other five were off by 0.8 eV on average (about 80%). These checks, and any counts of repeated searches, are from calculations in our DFT code, another code. The quickest 26 of 28 steps that were searched afresh in both codes had the same sort of outcome, though in one a search found only a part of the path. Their r²SCAN+rVV10 barriers and other energies differed by a mean 0.018 eV (under 2%), and by at most 0.05 eV but for two reaction energies (0.13 and 0.28 eV), whose searches probably found different products. The other 2 weren't compared. RPBE has no dispersion term, so can put a state that dispersion binds, as it does a large adsorbed molecule, far too high. The methods' agreement is therefore also counted without it. A value “on a cluster” is a hybrid's on the slab, corrected to the named method on a cluster that is cut from it, and so isn't independent of that hybrid's."], "members": [{"member": "0, (*Ge)(*GeH)₂Ge(OH), bond to *Ge (a back bond)", "note": "Its own record lists a doubt. On its path the second molecule reacts by itself, and relays no proton, and the first only takes its place afterwards.", "r²SCAN+rVV10": -0.89, "HSE06-D3(BJ)": -0.82, "rev-vdW-DF2": -0.82, "RPBE": -0.34, "ωB97M-V on a cluster": -0.8}, {"member": "0, (*Ge)(*GeH)₂Ge(OH), bond to *GeH (a chain bond)", "note": "Its own record lists a doubt.", "r²SCAN+rVV10": -0.9, "HSE06-D3(BJ)": -0.82, "rev-vdW-DF2": -0.82, "RPBE": -0.35, "ωB97M-V on a cluster": -0.79}, {"member": "1, (*Ge)(*GeH)Ge(OH)₂, bond to *Ge (a back bond)", "note": "Earlier steps pressed their atoms into a tight place, and the value includes the relief of any strain there.", "r²SCAN+rVV10": -1.05, "HSE06-D3(BJ)": -0.96, "rev-vdW-DF2": -1.01, "RPBE": -0.42, "ωB97M-V on a cluster": -0.97}, {"member": "1, (*Ge)(*GeH)Ge(OH)₂, bond to *GeH (a chain bond)", "note": "Its own record lists a doubt. Its path starts with one bond already parted, for which no saddle was located. Earlier steps pressed their atoms into a tight place, and the value includes the relief of any strain there.", "r²SCAN+rVV10": -1.02, "HSE06-D3(BJ)": -0.91, "rev-vdW-DF2": -0.96, "RPBE": -0.38, "ωB97M-V on a cluster": -0.93}], "agreement": {"margin": 0.03, "all methods but RPBE and ωB97M-V on a cluster": {"on_each_member's_sign": {"agree": 4, "disagree": 0}, "on_each_pair's_order": {"agree": 4, "disagree": 0, "too_close_to_tell": 2}}, "all methods": {"on_each_member's_sign": {"agree": 4, "disagree": 0}, "on_each_pair's_order": {"agree": 3, "disagree": 0, "too_close_to_tell": 3}}, "HSE06-D3(BJ) against r²SCAN+rVV10": {"on_each_member's_sign": {"agree": 4, "disagree": 0}, "on_each_pair's_order": {"agree": 4, "disagree": 0, "too_close_to_tell": 2}, "mean_difference": 0.0875, "mean_absolute_difference_as_percent_of_the_mean_size": 9.1, "mean_absolute_difference_in_changes_between_members_as_percent_of_their_mean_size": 21.7}, "rev-vdW-DF2 against r²SCAN+rVV10": {"on_each_member's_sign": {"agree": 4, "disagree": 0}, "on_each_pair's_order": {"agree": 4, "disagree": 0, "too_close_to_tell": 2}, "mean_difference": 0.0625, "mean_absolute_difference_as_percent_of_the_mean_size": 6.5, "mean_absolute_difference_in_changes_between_members_as_percent_of_their_mean_size": 21.7}, "RPBE against r²SCAN+rVV10": {"on_each_member's_sign": {"agree": 4, "disagree": 0}, "on_each_pair's_order": {"agree": 3, "disagree": 0, "too_close_to_tell": 3}, "mean_difference": 0.593, "mean_absolute_difference_as_percent_of_the_mean_size": 61.4, "mean_absolute_difference_in_changes_between_members_as_percent_of_their_mean_size": 58.3}, "ωB97M-V on a cluster against r²SCAN+rVV10": {"on_each_member's_sign": {"agree": 4, "disagree": 0}, "on_each_pair's_order": {"agree": 4, "disagree": 0, "too_close_to_tell": 2}, "mean_difference": 0.0925, "mean_absolute_difference_as_percent_of_the_mean_size": 9.6, "mean_absolute_difference_in_changes_between_members_as_percent_of_their_mean_size": 15.0}}}, {"quantity": "the reaction energy, in eV", "methods_and_checks": ["Plane-wave PAW DFT on slabs in VASP 6.6.1, with no zero-point terms. A learned potential proposed the structures, r²SCAN+rVV10 converged them, and any other method is a single point on those. Where 17 saddles from the same search were set against experiments, mostly for small molecules on silicon and metals, r²SCAN+rVV10's energy from the gas was off by 0.38 eV on average (70% of their mean size), and too low in 16. Against seven measured activation energies of eliminations from silanes, halodisilanes and germanes in the gas, r²SCAN+rVV10 with zero-point terms was off by 0.18 eV on average (8%), and missed our mark on the changes between like reactions (0.28 eV off, or about 100% of their mean size). On those molecules ωB97M-V (7%) and CCSD(T) (5%) met our marks. The highest step of one atom's removal didn't predict the measured activation energies of eight whole etches of Si and SiO₂, and missed our mark. Three of those, all by halogens or their atoms, had a stage for which no path to a stable product was found, and the other five were off by 0.8 eV on average (about 80%). These checks, and any counts of repeated searches, are from calculations in our DFT code, another code. The quickest 26 of 28 steps that were searched afresh in both codes had the same sort of outcome, though in one a search found only a part of the path. Their r²SCAN+rVV10 barriers and other energies differed by a mean 0.018 eV (under 2%), and by at most 0.05 eV but for two reaction energies (0.13 and 0.28 eV), whose searches probably found different products. The other 2 weren't compared. RPBE has no dispersion term, so can put a state that dispersion binds, as it does a large adsorbed molecule, far too high. The methods' agreement is therefore also counted without it. A value “on a cluster” is a hybrid's on the slab, corrected to the named method on a cluster that is cut from it, and so isn't independent of that hybrid's."], "members": [{"member": "0, (*Ge)(*GeH)₂Ge(OH), bond to *Ge (a back bond)", "note": "Its own record lists a doubt. On its path the second molecule reacts by itself, and relays no proton, and the first only takes its place afterwards.", "r²SCAN+rVV10": 0.34, "HSE06-D3(BJ)": 0.49, "rev-vdW-DF2": 0.36, "RPBE": 0.58, "ωB97M-V on a cluster": 0.38}, {"member": "0, (*Ge)(*GeH)₂Ge(OH), bond to *GeH (a chain bond)", "note": "Its own record lists a doubt.", "r²SCAN+rVV10": 0.85, "HSE06-D3(BJ)": 0.99, "rev-vdW-DF2": 0.94, "RPBE": 1.51, "ωB97M-V on a cluster": 0.88}, {"member": "1, (*Ge)(*GeH)Ge(OH)₂, bond to *Ge (a back bond)", "note": "Earlier steps pressed their atoms into a tight place, and the value includes the relief of any strain there.", "r²SCAN+rVV10": -0.41, "HSE06-D3(BJ)": -0.28, "rev-vdW-DF2": -0.36, "RPBE": -0.44, "ωB97M-V on a cluster": -0.45}, {"member": "1, (*Ge)(*GeH)Ge(OH)₂, bond to *GeH (a chain bond)", "note": "Its own record lists a doubt. Earlier steps pressed their atoms into a tight place, and the value includes the relief of any strain there. It's to the lowest product found. The path's own is +0.50 eV in r²SCAN+rVV10.", "r²SCAN+rVV10": 0.44, "HSE06-D3(BJ)": 0.58, "rev-vdW-DF2": 0.53, "RPBE": 1.11}], "agreement": {"margin": 0.03, "all methods but RPBE and ωB97M-V on a cluster": {"on_each_member's_sign": {"agree": 4, "disagree": 0}, "on_each_pair's_order": {"agree": 6, "disagree": 0}}, "all methods": {"on_each_member's_sign": {"agree": 4, "disagree": 0}, "on_each_pair's_order": {"agree": 6, "disagree": 0}}, "HSE06-D3(BJ) against r²SCAN+rVV10": {"on_each_member's_sign": {"agree": 4, "disagree": 0}, "on_each_pair's_order": {"agree": 6, "disagree": 0}, "mean_difference": 0.14, "mean_absolute_difference_as_percent_of_the_mean_size": 27.5, "mean_absolute_difference_in_changes_between_members_as_percent_of_their_mean_size": 1.5}, "rev-vdW-DF2 against r²SCAN+rVV10": {"on_each_member's_sign": {"agree": 4, "disagree": 0}, "on_each_pair's_order": {"agree": 6, "disagree": 0}, "mean_difference": 0.0625, "mean_absolute_difference_as_percent_of_the_mean_size": 12.3, "mean_absolute_difference_in_changes_between_members_as_percent_of_their_mean_size": 6.4}, "RPBE against r²SCAN+rVV10": {"on_each_member's_sign": {"agree": 4, "disagree": 0}, "on_each_pair's_order": {"agree": 6, "disagree": 0}, "mean_difference": 0.385, "mean_absolute_difference_as_percent_of_the_mean_size": 78.4, "mean_absolute_difference_in_changes_between_members_as_percent_of_their_mean_size": 64.9}, "ωB97M-V on a cluster against r²SCAN+rVV10": {"on_each_member's_sign": {"agree": 3, "disagree": 0}, "on_each_pair's_order": {"agree": 3, "disagree": 0}, "mean_difference": 0.01, "mean_absolute_difference_as_percent_of_the_mean_size": 6.9, "mean_absolute_difference_in_changes_between_members_as_percent_of_their_mean_size": 6.3}}}]}